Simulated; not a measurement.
{"formula": "Ti8FeZn3", "space_group": "P4/mmm", "property": "optical response and colour of a metal", "method": {"name": "r²SCAN", "program": "dft", "known_error": "In our tests on 21 metals, its reflectance near 633 nm missed the measured one by 4 percentage points in the median, but by 19 to 28 in copper, TiN and AuAl₂, and in an earlier test by 38 in VN."}, "notes": ["The spectrum is that of independent particles, without local fields or spin–orbit coupling. The free electrons' damping isn't calculated, but taken as 0.1 eV. The transitions between bands are smeared by 0.1 eV, and their lifetimes, which would smooth peaks and dips, are left out.", "A reflectance is a flat surface's at normal incidence, and the colour is that of its mirror reflection in daylight. They and ε are means over polarisations. The film is free-standing and has that mean ε, and the sunlight is AM1.5G. The sphere is far smaller than the wavelength, and a value for a range is a mean over photon energy.", "The lowest plasmon is taken as the first energy at which ε₁ rises through zero with an ε₂ under 2, or under 5 if that zero is sharp. The strongest peak of energy loss can lie far higher. Over 8 eV ε₁ often grazes zero, so the plasmon can be many eV wide, and another zero could have counted. Its energy hasn't been tested against measurement.", "The remaining notes are on the crystal's structure and ground state.", "r²SCAN puts the magnetic metals Cr, Fe and Co too low in energy beside many of their compounds, so one that has been made can seem unstable, most of all where that element is among its competing phases."], "structure": {"cell": {"a": 2.984, "c": 20.972}, "sites": [["Ti", "2g", 0, 0, 0.1585], ["Ti", "2g", 0, 0, 0.3272], ["Ti", "2h", 0.5, 0.5, 0.0696], ["Ti", "2h", 0.5, 0.5, 0.4161], ["Fe", "1a", 0, 0, 0], ["Zn", "1b", 0, 0, 0.5], ["Zn", "2h", 0.5, 0.5, 0.2428]], "relaxed_in": "r²SCAN", "starting_structure": "a guess, made by putting other elements into another crystal's structure, and relaxing or resizing it with learned potentials"}, "values": {"unscreened_plasma_energy_of_free_electrons_eV": 3.31, "least_unscreened_plasma_energy_over_polarisations_eV": 1.99, "polarisation_of_plasmon_and_onset": "across c", "lowest_plasmon_eV": 15.91, "interband_onset_eV": null, "reflectance_percent": {"450 nm": 54, "550 nm": 56, "633 nm": 61, "650 nm": 61}, "permittivity_at_633_nm": {"ε1": -0.59, "ε2": 31}, "interband_ε2": {"0.5 eV": 35, "0.75 eV": 27, "1 eV": 31, "1.25 eV": 26, "1.5 eV": 30, "2 eV": 29, "3 eV": 15, "5 eV": 6.3}, "plasmonic_quality_−ε1/ε2_at_633_nm": 0.02, "colour_CIELAB": {"L*": 80, "a*": 1, "b*": 3, "C*": 3}, "sunlight_absorbed_by_an_opaque_piece_percent": 43, "daylight_through_a_10_nm_film_percent": 18, "width_of_hyperbolic_range_eV": 0.0, "absorption_of_a_small_sphere_in_water_um2_per_um3": {"400 to 700 nm": 13, "700 to 1350 nm": 3.8}, "mean_interband_ε2_from_800_to_2500_nm": 29}, "ground_state": {"method": "r²SCAN", "program": "dft", "energy_above_hull_meV_per_atom": 11, "magnetic_order": "none"}, "notes_on_the_results": {"notes": ["The free electrons' plasma energy is 3.31 eV (3.8 across c and 2.0 along c). The plasmon is given for light polarised across c, where the crystal conducts best. That polarisation's ε₁ first rises through zero at 0.82 eV, but with an ε₂ of 25 that is too damped to count as a plasmon. The lowest zero that is sharp, or has little loss, is the plasmon at 15.91 eV.", "Up to 8 eV, the mean ε₂ of the transitions between bands has a local peak of 7.5 at 6.0 eV. For light polarised across c, the ε₂ of the transitions between bands is already over 1 at 0.3 eV, the lowest energy that is looked at, so no onset is given. A clear window, in which it stays under 1 just above the plasmon, is looked for only where the plasmon lies under 5 eV.", "At 633 nm, by axis, ε is 1.3 + 35i across c and −4.3 + 22i along c. Depending on the polarisation, it reflects 62% across c and 59% along c, a contrast of 2 points by the unrounded values.", "The absorption of a small sphere of it in water has no strong, clear peak between 0.5 and 5 eV, but rises to 83 μm² per μm³ by 5 eV. The sphere's plasmon needs ε₁ near −3.5 and a small ε₂.", "From 2.21 eV to 2.67 eV, ε₁ is negative for one polarisation and positive for another, and that is the widest of several such stretches. But to count as hyperbolic it has to be larger in size than ε₂ in both, and no such range is 0.05 eV wide. Within that stretch it comes nearest at 2.40 eV, where ε is −5.0 + 24i across c and 3.2 + 18i along c."]}, "run_times": {"this_property": ["r²SCAN single point with independent-particle optics (12 atoms, 400 k-points, 179 bands, k·p interpolation between the k-points): 3.5 min on 4 vCPUs (AMD EPYC)."]}}